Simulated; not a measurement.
{"formula": "Sr2CoGa3", "space_group": "P6_3/mmc", "property": "magnetic ground state among collinear orders", "method": {"name": "r²SCAN", "program": "dft", "known_error": "On metals of V to Ni other than oxides and halides in our tests, it told rightly whether a magnet has a net moment or is an antiferromagnet in 82 of 96, made strong magnets' net moments 14% too large on average, and gave moments to 13 of 22 that have no magnetic order. Its competing phases and elements may have used any of our builds. Put on one zero, their energies agreed within 0.13 meV per atom in nine of ten, but about one magnetic run in fifty ended in another state."}, "notes": ["The moments are spins alone, and a site's is that within a sphere whose radius is about 0.4 of its atom's shortest bond.", "r²SCAN puts the magnetic metals Cr, Fe and Co too low in energy beside many of their compounds, so one that has been made can seem unstable, most of all where that element is among its competing phases.", "Plain r²SCAN's moments in the antiferromagnetic metals that we tested were about right where the measured ones are large, but 1 to 2 μB too high where those are about 2 μB or less. Plain r²SCAN also gives moments, small or large, to many metals that have no magnetic order."], "caution": "Some of these results are doubtful; see the notes after them.", "values": {"magnetic_order": "antiferromagnetic", "kind_of_order_is_decided_in_this_method": true, "net_moment_μB_per_formula_unit": 0.0, "site_moments_μB": {"Co": [1.64, -1.64]}, "list_of_orders": [{"order": "spins opposed in all of the Co–Co pairs at 4.26 Å and none at 5.90 Å", "energy_meV_per_magnetic_atom": -35}, {"order": "the ground state's order (spins opposed in all of the Co–Co pairs at 4.26 Å and 2/3 at 5.90 Å)", "energy_meV_per_magnetic_atom": -33}, {"order": "spins opposed in half of the Co–Co pairs at 4.26 Å and 2/3 at 5.90 Å", "energy_meV_per_magnetic_atom": -19.5}, {"order": "spins opposed in none of the Co–Co pairs at 4.26 Å and 2/3 at 5.90 Å", "energy_meV_per_magnetic_atom": -13.9}, {"order": "parallel spins", "energy_meV_per_magnetic_atom": 0}]}, "structure": {"cell": {"a": 5.957, "c": 8.499}, "sites": [["Sr", "4f", "1/3", "2/3", 0.05], ["Co", "2a", 0, 0, 0], ["Ga", "6h", 0.8521, 0.7042, 0.25]], "relaxed_in": "r²SCAN", "starting_structure": "a calculated one from the Alexandria database"}, "ground_state": {"method": "r²SCAN", "program": "dft", "energy_above_hull_meV_per_atom": 176}, "notes_on_the_results": {"notes": ["By their coarse meshes of k-points, the list's energies can be several meV off.", "Spins are opposed in all of the Co–Co pairs at 4.25 Å and in 2/3 at 5.96 Å. The spins form alternating (102) layers, 3.3 Å apart.", "This is the lowest state found from seven collinear starts. The list's distances and energies, per Co, are from rougher runs with fewer k-points, on the structure relaxed from parallel spins. With the two compared states relaxed and with the full k-points, this state lies 50 meV per Co below parallel spins. The order that is lowest in the list ends 1.4 meV per Co above this one. The list leaves out further states, from +4.3 up."]}}